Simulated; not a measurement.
{"formula": "RbK4Np3O12", "space_group": "I4/mmm", "property": "relaxed structure and formation energy", "method": {"name": "r²SCAN+U (U = 1 eV on Np)", "program": "dft", "known_error": "On 18 oxides and halides of Np and Pu in our tests, each left out of the fit of its elements' energies, it missed measured formation enthalpies by 0.04 eV per atom on average, but, partly against estimated enthalpies, it put some halides 0.05 to 0.27 too low."}, "notes": ["A learned potential took the relaxation's first steps, and DFT finished it. No distortion of lower symmetry was looked for, except any that an order of spins or orbitals brings, so the crystal may be unstable against one.", "The values with spin–orbit coupling rest on a further run, with no atom moved and the spins started along c. All the others leave it out.", "The hull is built from a list of measured and predicted phases of these elements, in the same method. Most of those were relaxed by a learned potential and then loosely by DFT, which in a few left the potential's cell as it was.", "The energies of the metals with a U, and of O₂, F₂ and Cl₂, each have a shift that is fitted to measured formation enthalpies.", "A label such as Np1 counts that element's sites, in the structure's order.", "The formation energy is relative to bcc Rb, bcc K, Np's fitted energy and O₂'s fitted energy.", "Our list of phases has no other structure of this formula, so none was compared.", "The moments on neptunium are the spins alone, without the orbital moment, which opposes the spin and is usually as large or larger. The real moments on neptunium, and their order, may be quite different, or they may vanish.", "Neptunium has no stable isotope, so this crystal is radioactive.", "The formation energy isn't corrected for spin–orbit coupling.", "In our tests on NpO₂ and PuO₂, the gap in r²SCAN+U was 0.9 to 1.4 eV too narrow (against the measured gaps in McCleskey et al., J. Appl. Phys. 113, 013515, 2013).", "With spin–orbit coupling a gap in r²SCAN+U is usually too narrow, so it needn't be nearer the real one than the gap without.", "r²SCAN+U can choose the wrong magnetic order, or give one to a crystal that really has none.", "With a U, an order of the f orbitals can distort a crystal far more than it really does."], "caution": "Some of these results are doubtful; see the notes after them.", "values": {"formation_energy_eV_per_atom": -2.604, "energy_above_hull_meV_per_atom": 38, "band_gap_eV": 1.5, "gap_is_direct": false, "least_direct_gap_eV": 1.51, "density_g_per_cm3": 5.63, "volume_Å3_per_atom": 16.88, "magnetic_order": "antiferromagnetic", "kind_of_order_is_decided_in_this_method": true, "net_moment_μB_per_formula_unit": 0.0, "band_gap_with_spin_orbit_eV": 1.02, "dimensions_of_bonding": 3, "is_polar": false, "nearest_neighbours_Å": {"Np–O": 1.83, "Rb–O": 2.55, "K–O": 3.1}, "neighbours": {"Rb": "6 O (2 at 2.55 and 4 at 2.56 Å) [RbO₆ octahedron]", "K": "12 O (6 at 3.10 and 6 at 3.12 Å) [KO₁₂ cuboctahedron]", "Np1": "6 O (2 at 1.83 and 4 at 2.13 Å, the nearest two 180° apart) [NpO₆ octahedron, uneven bonds]", "Np2": "6 O (2 at 1.83, 2 at 2.19 and 2 at 2.26 Å, the nearest two 180° apart) [NpO₆ octahedron, uneven bonds]", "O1 and O4": "2 Np at 2.13 to 2.26 Å (180° apart) and 4 K at 3.10 Å", "O2 and O3": "1 Np at 1.83 Å, 1 Rb at 2.55 to 2.56 Å and 4 K at 3.12 Å"}, "shortest_distances_of_other_pairs_Å": {"Rb–K": 3.8, "K–Np": 3.8}, "lowest_mixture_of_other_formulas": [{"formula": "K2NpO4", "space_group": "I4/mmm", "share_of_atoms": 0.525, "formation_energy_eV_per_atom": -2.67, "structure_is_from": "the Materials Project"}, {"formula": "Rb4KNp3O12", "space_group": "I4/mmm", "share_of_atoms": 0.25, "formation_energy_eV_per_atom": -2.641, "structure_is_from": "Alexandria"}, {"formula": "K2Np2O7", "space_group": "Imma", "share_of_atoms": 0.206, "formation_energy_eV_per_atom": -2.816, "structure_is_from": "Alexandria"}, {"formula": "O2", "share_of_atoms": 0.019}], "energy_above_that_mixture_meV_per_atom": 38}, "structure": {"cell": {"a": 8.778, "c": 8.763}, "sites": [["Rb", "2a", 0, 0, 0], ["K", "8f", 0.25, 0.25, 0.25], ["Np", "2b", 0, 0, 0.5], ["Np", "4c", 0, 0.5, 0], ["O", "4d", 0, 0.5, 0.25], ["O", "4e", 0, 0, 0.2909], ["O", "8i", 0.2913, 0, 0], ["O", "8j", 0.2578, 0.5, 0]], "relaxed_in": "r²SCAN+U (U = 1 eV on Np)", "before_relaxation": {"source": "a calculated one from the Alexandria database", "space_group": "Im-3m", "cell": {"a": 8.851}, "sites": [["Rb", "2a", 0, 0, 0], ["K", "8c", 0.25, 0.25, 0.25], ["Np", "6b", 0, 0.5, 0.5], ["O", "12d", 0.25, 0, 0.5], ["O", "12e", 0.2901, 0, 0]]}}, "notes_on_the_results": {"notes": ["The crystal's relaxation began in space group Im-3m with 20 atoms in the primitive cell, and didn't keep that symmetry.", "Through its 6 O, each Np shares corners with 4 Np (Np–O–Np 180°). That count leaves out Rb and K.", "Occupations of the f shells' natural orbitals, out of 1 for each spin, with U = 1 eV on Np: Np2, majority 1.00, 0.57, 0.28, 0.25, 0.15 × 2, 0.08 and minority 0.51, 0.21, 0.20, 0.13 × 2, 0.08, 0.00; Np1, 0.57, 0.31, 0.30, 0.23 × 2, 0.18, 0.00 in both spins. These 5f orbitals are found without spin–orbit coupling, which would mix them, so the real states are combinations of them.", "The electrons with a U may settle in several states, and this is the lowest that a search found in this cell. The orbitals with a U have less symmetry than the starting structure, and the atoms were free to follow.", "The band gap is indirect, from the zone-boundary point k = (0.5, 0, 0.5) to the zone-boundary point k = (1, 0, 0). The least direct gap lies at the zone-boundary point k = (0.5, 0, 0.5). Here k is in the reciprocal axes of the conventional cell."]}, "run_times": {"relaxation_and_ground_state": ["The learned potential PET-OMat, first guess at the structure, which DFT may not use (20 atoms): 13 s on 4 vCPUs (AMD EPYC).", "r²SCAN+U single point, 20 runs: from 25 s (20 atoms, 3×3×3 k-mesh, light settings) to 2.9 min (40 atoms, 16 k-points, spin-polarised, light settings) on 4 vCPUs (Intel Xeon), summing to 24 min.", "r²SCAN+U single point, 6 runs (spin-polarised): from 23 s (20 atoms, 3×3×3 k-mesh) to 2.1 min (40 atoms, 16 k-points, light settings) on 16 vCPUs, summing to 5.9 min.", "r²SCAN+U search for the lowest filling of the orbitals, 3 runs (20 atoms, 2×2×2 k-mesh, spin-polarised, light settings): 36 s to 3.9 min each on 4 vCPUs (Intel Xeon), summing to 8.1 min.", "r²SCAN+U relaxation, 2 runs (20 atoms, 4×4×4 k-mesh, spin-polarised, 7 steps): 95 s to 2.7 min each on 16 vCPUs (Intel Xeon).", "r²SCAN+U single point with band energies, 3 runs (20 atoms, spin-polarised): from 29 s (3×3×3 k-mesh, bands at 14 k-points) to 82 s (5×5×5 k-mesh, bands at 39 k-points) on 16 vCPUs (Intel Xeon), summing to 3.0 min.", "r²SCAN+U+SOC single point with band energies, 2 runs (20 atoms, 3×3×3 k-mesh): 3.2 min (bands at 14 k-points) and 9.8 min (with a search for the band edges over many further k-points) on 16 vCPUs (Intel Xeon).", "Together these used 9.1 vCPU-hours."]}}